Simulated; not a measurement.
{"formula": "LiBaLaCl6", "space_group": "P-31c", "property": "Bader charges", "method": {"name": "r²SCAN+rVV10, with Bader's analysis of the density", "program": "our DFT code", "known_error": "In our tests on over 100 crystals, our DFT code's and VASP's mean charges of an element differed by 0.01 e in the median, and by about 0.3 e at most, in perchlorates, where our DFT code's match a calculation with all the electrons."}, "notes": ["A Bader charge is not an oxidation state: in a salt it's usually smaller, and in an alloy it also counts how the atoms share the space.", "Our own script averages the atoms' charges, and gives any maximum of the density on a bond between two like atoms of a non-metal or metalloid to those atoms.", "The remaining notes are on the crystal's structure and ground state.", "The gap of a halide in r²SCAN+rVV10 is typically 25 to 35% too narrow, by our tests."], "structure": {"cell": {"a": 6.907, "c": 13.181}, "sites": [["Li", "2c", "1/3", "2/3", 0.25], ["Ba", "2b", 0, 0, 0], ["La", "2d", "2/3", "1/3", 0.25], ["Cl", "12i", 0.0223, 0.3728, 0.1344]], "relaxed_in": "r²SCAN+rVV10", "starting_structure": "a calculated one from the Alexandria database"}, "values": {"mean_charges_e": {"Li": 0.92, "Ba": 1.65, "La": 2.13, "Cl": -0.78}, "mean_basin_volumes_Å3": {"Li": 3.8, "Ba": 28.1, "La": 20.8, "Cl": 35.8}}, "ground_state": {"method": "r²SCAN+rVV10", "program": "our DFT code", "energy_above_hull_meV_per_atom": 112, "magnetic_order": "none"}, "run_times": {"this_property": ["Our DFT code, r²SCAN+rVV10 single point with Bader charges (18 atoms, 75 k-points): 46 s on 4 vCPUs (Intel Xeon)."]}}